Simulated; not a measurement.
{"formula": "CuNbO3", "space_group": "P-1", "property": "effective masses", "method": {"name": "r²SCAN without spin–orbit coupling or phonons, as the bare bands' conductivity masses, averaged over each edge's carriers at 300 K", "program": "The DFT code and BoltzTraP2 26.3.1"}, "notes": ["A carrier's mass is the harmonic mean over directions.", "The distance to the next band is the least at one k-point, among the states within 0.1 eV of the edge.", "Coordinates of k are in the reciprocal axes of the conventional cell.", "The remaining notes are on the crystal's structure and ground state.", "r²SCAN binds monovalent Cu in oxides too weakly against divalent Cu and the metal, by about 0.1 eV for each Cu atom in our test against measurement. So it makes Cu₂O unstable against CuO and Cu, though the real one is stable.", "r²SCAN puts Cu's and Ag's filled d levels too high, so such a compound's gap is typically 0.8 to 1.5 eV too narrow, and can close."], "caution": "Some of these results are doubtful; see the notes after them.", "structure": {"cell": {"a": 5.219, "b": 5.282, "c": 5.474, "alpha": 99.1, "beta": 104.48, "gamma": 116.24}, "sites": [["Cu", "2i", 0.2363, 0.2837, 0.0824], ["Nb", "2i", 0.1628, 0.8161, 0.4626], ["O", "2i", 0.0624, 0.4182, 0.3048], ["O", "2i", 0.2063, 0.1747, 0.7271], ["O", "2i", 0.4135, 0.0692, 0.2952]], "relaxed_in": "r²SCAN", "starting_structure": "a calculated one from the Alexandria database"}, "values": {"electron_mass_mₑ": 1.7, "electron_masses_by_direction_mₑ": {"at 12° from [1−11]": 0.86, "at 18° from [110]": 2.7, "at 3° from [011]": 5.5}, "electron_density_of_states_mass_mₑ": 3.1, "effective_density_of_conduction_states_at_300_K_per_cm3": 1.4e+20, "conduction_bottom_at": "near k = (0.41, 0.11, −0.32)", "distance_to_the_next_conduction_band_eV": 0.49, "hole_mass_mₑ": 2.1, "hole_masses_by_direction_mₑ": {"at 16° from [01−1]": 0.97, "at 14° from [011]": 3.8, "at 15° from the normal to the bc plane": 7.4}, "hole_density_of_states_mass_mₑ": 5.0, "effective_density_of_valence_states_at_300_K_per_cm3": 2.8e+20, "valence_top_at": "near k = (−0.34, 0.45, 0.09)", "distance_to_the_next_valence_band_eV": 0.16}, "ground_state": {"method": "r²SCAN", "program": "dft", "energy_above_hull_meV_per_atom": 82, "magnetic_order": "none"}, "notes_on_the_results": {"notes": ["The gap of these bands, 1.35 eV, is well under HSE06's with spin–orbit coupling, 2.32, so their edges may be other states than the real ones, or have other shapes.", "The remaining notes are on the crystal's structure and ground state.", "Another structure of this formula, a measured one (COD 1530352) in space group C2/m, lies 49 meV per atom below the crystal."], "on_the_method": {"known_error": "These bands' gap is far from HSE06's, which our tests don't cover, and a light band's mass can then be off by a factor of two or more."}}, "run_times": {"this_property": ["r²SCAN single point with band energies, 5 runs (10 atoms, 96 k-points): from 6 s (bands at 254 k-points) to 11 s (bands at 320 k-points) on 16 vCPUs, summing to 43 s.", "r²SCAN single point with band energies (10 atoms, 96 k-points, bands at 2 k-points): 9 s on 4 vCPUs (AMD EPYC).", "BoltzTraP2, band interpolation and Boltzmann transport (10 atoms, 5 bands, 723 irreducible k-points): 16 s on 4 vCPUs (Intel Xeon).", "Together these used 13 vCPU-minutes."]}}